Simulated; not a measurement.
{"formula": "Y2ScGa6", "space_group": "P6/mmm", "property": "Bader charges", "method": {"name": "r²SCAN, with Bader's analysis of the density", "program": "our DFT code", "known_error": "In our tests on over 100 crystals, our DFT code's and VASP's mean charges of an element differed by 0.01 e in the median, and by about 0.3 e at most, in perchlorates, where our DFT code's match a calculation with all the electrons."}, "notes": ["A Bader charge is not an oxidation state: in a salt it's usually smaller, and in an alloy it also counts how the atoms share the space.", "Our own script averages the atoms' charges, and gives any maximum of the density on a bond between two like atoms of a non-metal or metalloid to those atoms.", "Electrons between the atoms, as in an electride, count as an atom's unless the density has a maximum there."], "values": {"mean_charges_e": {"Y": 1.63, "Sc": 1.55, "Ga": -0.8}, "mean_basin_volumes_Å3": {"Y": 16.6, "Sc": 13.3, "Ga": 22.4}}, "structure": {"cell": {"a": 7.192, "c": 4.038}, "sites": [["Y", "2c", "1/3", "2/3", 0], ["Sc", "1a", 0, 0, 0], ["Ga", "6k", 0.3311, 0, 0.5]], "relaxed_in": "r²SCAN", "starting_structure": "a calculated one from the Alexandria database"}, "ground_state": {"method": "r²SCAN", "program": "our DFT code", "energy_above_hull_meV_per_atom": 28, "magnetic_order": "none"}, "run_times": {"this_property": ["Our DFT code, r²SCAN single point with Bader charges (9 atoms, 588 k-points): 21 s on 4 vCPUs (AMD EPYC)."]}}